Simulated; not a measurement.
{"formula": "RbK3Cd2Sn2", "space_group": "Pm", "property": "electric field gradients and quadrupole couplings", "method": {"name": "r²SCAN", "program": "dft", "known_error": "In our tests on 74 crystals, 83 quadrupole couplings of various elements lay typically 10% from the measured ones, and within 25% four times in five, though small ones can be far off."}, "notes": ["The gradients are for atoms at rest. Vzz is the tensor's principal value of largest size. A coupling is the size of eQVzz/h, for the isotope's tabulated quadrupole moment Q (Stone, IAEA, INDC(NDS)-0833, 2021). A site's number counts its element's sites in the structure's order.", "Spin–orbit coupling is left out, which can move the gradients at and beside Sn. In our tests it moved some heavy elements' by next to nothing, and Bi's in Bi₂Se₃ by over half."], "caution": "Some of these results are doubtful; see the notes after them.", "structure": {"cell": {"a": 6.933, "b": 6.522, "c": 7.103, "beta": 104.15}, "sites": [["Rb", "1a", 0, 0, 0], ["K", "1a", 0.3454, 0, 0.6598], ["K", "1b", 0.0666, 0.5, 0.368], ["K", "1b", 0.7186, 0.5, 0.7049], ["Cd", "2c", 0.5357, 0.2501, 0.1828], ["Sn", "1a", 0.7879, 0, 0.451], ["Sn", "1b", 0.2774, 0.5, 0.9199]], "relaxed_in": "r²SCAN", "starting_structure": "a calculated one from the Open Quantum Materials Database"}, "values": {"sites": {"Rb": {"Vzz_1e21_V_per_m2": -2.49, "asymmetry": 0.43, "isotope": "87Rb", "quadrupole_coupling_size_MHz": 8.05, "highest_NQR_line_MHz": 4.15}, "K1": {"Vzz_1e21_V_per_m2": -0.96, "asymmetry": 0.7, "Vzz_axis": "towards a neighbouring Sn", "isotope": "39K", "quadrupole_coupling_size_MHz": 1.4, "highest_NQR_line_MHz": 0.755}, "K2": {"Vzz_1e21_V_per_m2": -1.03, "asymmetry": 0.36, "Vzz_axis": "towards a neighbouring Sn", "isotope": "39K", "quadrupole_coupling_size_MHz": 1.5, "highest_NQR_line_MHz": 0.766}, "K3": {"Vzz_1e21_V_per_m2": -0.96, "asymmetry": 0.71, "Vzz_axis": "towards a neighbouring Sn", "isotope": "39K", "quadrupole_coupling_size_MHz": 1.4, "highest_NQR_line_MHz": 0.756}, "Cd": {"Vzz_1e21_V_per_m2": -24.5, "asymmetry": 0.19}, "Sn1": {"Vzz_1e21_V_per_m2": -5.71, "asymmetry": 0.47}, "Sn2": {"Vzz_1e21_V_per_m2": 4.27, "asymmetry": 0.82}}}, "ground_state": {"method": "r²SCAN", "program": "dft", "energy_above_hull_meV_per_atom": 3, "magnetic_order": "none"}, "notes_on_the_results": {"notes": ["Where the asymmetry is near 1, Vzz's sign and axis say little.", "The remaining notes are on the crystal's structure and ground state.", "In r²SCAN, a gap as narrow as this crystal's is often half the real one, or less."]}, "run_times": {"this_property": ["r²SCAN single point with electric field gradients (8 atoms, 126 k-points): 51 s on 4 vCPUs (Intel Xeon)."]}}